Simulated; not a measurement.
{"formula": "TiV4Mo", "space_group": "F-43m", "property": "plasma frequency and Fermi velocity", "method": {"name": "r²SCAN", "program": "The DFT code and BoltzTraP2 26.3.1", "known_error": "In our tests on 28 metals, its plasma frequencies missed the measured ones by 13% in the median and were mostly too high, most of all in the magnets Fe and FeSn, at 1.7 and 2.6 times the measured."}, "notes": ["BoltzTraP2 interpolated the bands from 220 irreducible k-points. The sums over the Fermi surface are at 300 K, without spin–orbit coupling. The plasma frequency is Drude's, unscreened. All electrons are taken to have one mean free path λ, which isn't calculated. Correlations that make electrons heavier are left out."], "values": {"plasma_frequency_eV": 3.08, "rms_fermi_velocity_1e5_m_per_s": 1.51, "resistivity_times_mean_free_path_1e-16_ohm_m2": 9.94}, "structure": {"cell": {"a": 7.009}, "sites": [["Ti", "4a", 0, 0, 0], ["V", "16e", 0.6253, 0.6253, 0.6253], ["Mo", "4c", 0.25, 0.25, 0.25]], "relaxed_in": "r²SCAN", "starting_structure": "a calculated one from the Alexandria database"}, "ground_state": {"method": "r²SCAN", "program": "dft", "energy_above_hull_meV_per_atom": 56, "magnetic_order": "none"}, "notes_on_the_results": {"notes": ["On their own k-mesh, these sums have 2.29 states per eV and atom at the Fermi level."]}, "run_times": {"this_property": ["r²SCAN single point with band energies, 5 runs (6 atoms, 8×8×8 k-mesh): from 10 s (bands at 45 k-points) to 28 s (bands at 320 k-points) on 4 vCPUs (AMD EPYC), summing to 93 s.", "BoltzTraP2, band interpolation and Boltzmann transport, 3 runs (6 atoms): from 9 s (7 bands, 220 irreducible k-points) to 10 s (6 bands, 84 irreducible k-points) on 4 vCPUs (AMD EPYC), summing to 29 s.", "Together these used 8.1 vCPU-minutes."]}}